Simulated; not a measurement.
{"formula": "BiNb6Te8", "space_group": "P-3", "property": "magnetic ground state among collinear orders", "method": {"name": "r²SCAN", "program": "dft", "known_error": "On metals with no moment on V to Ni or in an f shell in our tests, it told rightly whether a magnet has a net moment or is an antiferromagnet in 4 of 7, gave moments to 7 of 18 that have no magnetic order, and made weak magnets' moments several times too large. Its competing phases and elements may have used any of our builds. Put on one zero, their energies agreed within 0.13 meV per atom in nine of ten, but about one magnetic run in fifty ended in another state."}, "notes": ["The moments are spins alone, and a site's is that within a sphere whose radius is about 0.4 of its atom's shortest bond.", "The values with spin–orbit coupling rest on a further run, with no atom moved and the spins started along c. All the others leave it out."], "caution": "Some of these results are doubtful; see the notes after them.", "values": {"magnetic_order": "antiferromagnetic", "kind_of_order_is_decided_in_this_method": true, "net_moment_μB_per_formula_unit": 0.0, "site_moments_μB": {"Bi": [0.44, -0.44], "Nb": [0.03, -0.03]}, "with_spin_orbit": {"sizes_of_spin_moments_μB": {"Bi": 0.0}}, "without_it_on_the_same_k_points": {"sizes_of_spin_moments_μB": {"Bi": 0.41}}, "list_of_orders": [{"order": "the ground state's order (spins opposed in all of the Bi–Bi pairs at 3.65 Å and none at 10.77 Å)", "energy_meV_per_magnetic_atom": -5.7}, {"order": "spins opposed in all of the Bi–Bi pairs at 3.65 Å and 2/3 at 10.77 Å (0.3 μB on Bi)", "energy_meV_per_magnetic_atom": -2.0}, {"order": "parallel spins (0.2 μB on Bi)", "energy_meV_per_magnetic_atom": 0}, {"order": "spins opposed in none of the Bi–Bi pairs at 3.65 Å and 2/3 at 10.77 Å (0.2 μB on Bi)", "energy_meV_per_magnetic_atom": 1.6}]}, "structure": {"cell": {"a": 10.79, "c": 3.647}, "sites": [["Bi", "1a", 0, 0, 0], ["Nb", "6g", 0.1005, 0.487, 0.2495], ["Te", "2d", "1/3", "2/3", 0.7497], ["Te", "6g", 0.0635, 0.7283, 0.249]], "relaxed_in": "r²SCAN", "starting_structure": "a calculated one from the Materials Project"}, "ground_state": {"method": "r²SCAN", "program": "dft", "energy_above_hull_meV_per_atom": 80}, "notes_on_the_results": {"notes": ["By their coarse meshes of k-points, the list's energies can be several meV off.", "Spins are opposed in all of the Bi–Bi pairs at 3.65 Å. The spins form alternating (001) layers, 3.6 Å apart. DFT often gives a metal weak moments that the real one lacks, so this one's may not be real.", "This is the lowest state found from six collinear starts. The list's distances and energies, per Bi, are from rougher runs with fewer k-points, on the structure relaxed from parallel spins. With the two compared states relaxed and with the full k-points, this state lies 10.0 meV per Bi below parallel spins. The list leaves out the state without moments, which lies at +3.5.", "Spin–orbit coupling takes the ground state's density of states at the Fermi level from 0.43 to 0.67 per eV per atom. So large a change may come from a sharp peak, and is then unreliable.", "The moments vanish in a run with spin–orbit coupling, so the magnetic order that is given may exist only without it."]}}